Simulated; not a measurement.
{"formula": "RaCoP2O7", "space_group": "P-1", "property": "effective masses", "method": {"name": "r²SCAN+U without spin–orbit coupling or phonons, as the bare bands' conductivity masses, averaged over each edge's carriers at 300 K", "program": "The DFT code and BoltzTraP2 26.3.1"}, "notes": ["A carrier's mass is the harmonic mean over directions.", "The distance to the next band is the least at one k-point, among the states within 0.1 eV of the edge.", "The moments are held in their order, which a real crystal may have lost at 300 K. Another order, even of nearly the same energy, can halve or double a heavy mass.", "Values are capped at 50 mₑ. A heavier mass is only rough, and the interpolation's noise can make it far too light.", "These masses can depend strongly on the U, and with the same U two codes differed by a quarter in one of our tests. Real carriers in such a crystal may hop as small polarons, which are left out.", "The remaining notes are on the crystal's structure and ground state.", "Nearly all the compounds of Ra from which the hull is built are copies of like elements' compounds, so a missing competing phase is likelier than usual.", "In our tests on oxides, the gap in r²SCAN with a U missed measured ones by 0.5 eV on average, and was about as often too wide as too narrow.", "r²SCAN+U can choose the wrong magnetic order, or give one to a crystal that really has none."], "caution": "Some of these results are doubtful; see the notes after them.", "values": {"electron_mass_mₑ": "over 50", "electron_masses_by_direction_mₑ": {"along c": "over 50", "at 10° from [1−10]": "over 50", "at 22° from [110]": "over 50"}, "electron_density_of_states_mass_mₑ": 23, "effective_density_of_conduction_states_at_300_K_per_cm3": 2.8e+21, "distance_to_the_next_conduction_band_of_its_spin_eV": 0.06, "hole_mass_mₑ": "over 50", "hole_masses_by_direction_mₑ": {"at 6° from c": 43, "at 18° from [110]": "over 50", "at 8° from [1−10]": "over 50"}, "hole_density_of_states_mass_mₑ": 16, "effective_density_of_valence_states_at_300_K_per_cm3": 1.6e+21, "distance_to_the_next_valence_band_of_its_spin_eV": 0.07}, "structure": {"cell": {"a": 5.353, "b": 7.479, "c": 7.751, "alpha": 102.71, "beta": 91.71, "gamma": 93.67}, "sites": [["Ra", "2i", 0.2067, 0.275, 0.4305], ["Co", "2i", 0.2017, 0.1119, 0.8964], ["P", "2i", 0.293, 0.7671, 0.2791], ["P", "2i", 0.292, 0.6945, 0.9024], ["O", "2i", 0.0629, 0.8811, 0.2934], ["O", "2i", 0.1073, 0.8487, 0.9148], ["O", "2i", 0.217, 0.5343, 0.7545], ["O", "2i", 0.2691, 0.6288, 0.0867], ["O", "2i", 0.2923, 0.6516, 0.416], ["O", "2i", 0.4387, 0.2247, 0.1006], ["O", "2i", 0.4641, 0.1117, 0.7108]], "relaxed_in": "r²SCAN+U (U = 2.3 eV on Co)", "starting_structure": "a guess, made by putting other elements into another crystal's structure, with its cell estimated from like compounds, by learned potentials and a fit to DFT's volumes"}, "ground_state": {"method": "r²SCAN+U", "program": "dft", "energy_above_hull_meV_per_atom": 0, "magnetic_order": "antiferromagnetic"}, "notes_on_the_results": {"notes": ["Electrons: 380 mₑ along c, 3000 at 10° from [1−10] and 10000 at 22° from [110], with a harmonic mean of 980. Their density-of-states mass, with all bands and valleys, is 23.2 mₑ. At the edge's own wavevector, the next band of its spin lies 0.08 eV higher. Among the states within 0.1 eV of the edge, that vertical distance falls to about 0.06 eV.", "Holes: 42.7 mₑ at 6° from c, 71 at 18° from [110] and 240 at 8° from [1−10], with a harmonic mean of 72. Their density-of-states mass, with all bands and valleys, is 15.8 mₑ. At the edge's own wavevector, the next band of its spin lies 0.11 eV lower. Among the states within 0.1 eV of the edge, that vertical distance falls to about 0.07 eV.", "The magnetic cell is twice as large as the crystal's primitive cell. That folds the bands, so the next band can be the same one, brought from another wavevector."], "on_the_method": {"known_error": "We have no test on magnets or on bands as narrow as its electrons' and holes', whose masses depend strongly on the functional and the U, and whose real carriers often hop as small polarons."}}, "run_times": {"this_property": ["r²SCAN+U single point with band energies, 6 runs (44 atoms, 72 k-points, spin-polarised): from 3.2 min (bands at 50 k-points) to 10 min (bands at 160 k-points) on 16 vCPUs, summing to 47 min.", "BoltzTraP2, band interpolation and Boltzmann transport (44 atoms, 20 bands, 50 irreducible k-points): 5 s on 4 vCPUs (Intel Xeon).", "Together these used 13 vCPU-hours."]}}